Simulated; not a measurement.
{"formula": "HfTi2Se6", "space_group": "P-31m", "property": "optical response and colour of a metal", "method": {"name": "r²SCAN+rVV10", "program": "dft", "known_error": "In our tests on 21 metals, its reflectance near 633 nm missed the measured one by 4 percentage points in the median, but by 19 to 28 in copper, TiN and AuAl₂, and in an earlier test by 38 in VN."}, "notes": ["The spectrum is that of independent particles, without local fields or spin–orbit coupling. The free electrons' damping isn't calculated, but taken as 0.1 eV. The transitions between bands are smeared by 0.1 eV, and their lifetimes, which would smooth peaks and dips, are left out.", "A reflectance is a flat surface's at normal incidence, and the colour is that of its mirror reflection in daylight. They and ε are means over polarisations. The film is free-standing and has that mean ε, and the sunlight is AM1.5G. The sphere is far smaller than the wavelength, and a value for a range is a mean over photon energy. The dip is the lowest clear local minimum from 390 to 750 nm, and its place is only rough.", "Local fields would change ε most for light polarised perpendicular to its layers."], "caution": "Some of these results are doubtful; see the notes after them.", "values": {"unscreened_plasma_energy_of_free_electrons_eV": null, "polarisation_of_plasmon_and_onset": "none, as they are those of the mean ε", "lowest_plasmon_eV": null, "interband_onset_eV": 0.46, "reflectance_percent": {"450 nm": 27, "550 nm": 37, "633 nm": 48, "650 nm": 48}, "permittivity_at_633_nm": {"ε1": -1.0, "ε2": 16}, "dip_in_reflectance": {"wavelength_nm": 490, "reflectance_percent": 27}, "interband_ε2": {"0.5 eV": 2.1, "0.75 eV": 11, "1 eV": 12, "1.25 eV": 12, "1.5 eV": 19, "2 eV": 14, "3 eV": 6.1, "5 eV": 7.0}, "plasmonic_quality_−ε1/ε2_at_633_nm": 0.06, "colour_CIELAB": {"L*": 68, "a*": 10, "b*": 15, "C*": 18}, "sunlight_absorbed_by_an_opaque_piece_percent": 59, "daylight_through_a_10_nm_film_percent": 49, "width_of_hyperbolic_range_eV": 0.0, "absorption_of_a_small_sphere_in_water_um2_per_um3": {"400 to 700 nm": 15, "700 to 1350 nm": 3.7}, "mean_interband_ε2_from_800_to_2500_nm": 12}, "structure": {"cell": {"a": 6.271, "c": 6.118}, "sites": [["Hf", "1a", 0, 0, 0], ["Ti", "2c", "1/3", "2/3", 0], ["Se", "6k", 0.3435, 0, 0.2503]], "relaxed_in": "r²SCAN+rVV10", "starting_structure": "a calculated one from the Alexandria database"}, "ground_state": {"method": "r²SCAN+rVV10", "program": "dft", "energy_above_hull_meV_per_atom": 13, "magnetic_order": "none"}, "notes_on_the_results": {"notes": ["In this method it is a semimetal, whose few free carriers depend on how the Fermi level is smeared. Their plasma energy comes out about 0.5 eV (0.5 across c and 0.2 along c), which is too rough to count as a value, and the plasmon gets none either.", "Up to 8 eV, the mean ε₂ of the transitions between bands has local peaks of 20 at 1.7 eV and 11 at 4.0 eV. It first reaches 1 at 0.46 eV.", "At 633 nm, by axis, ε is −4.8 + 21i across c and 6.6 + 5.7i along c. Depending on the polarisation, it reflects 59% across c and 27% along c, a contrast of 32 points.", "Between 0.5 and 5 eV, a small sphere of it in water absorbs with its most prominent peak at 2.28 eV, where its cross-section for each volume is 23 μm² per μm³ and ε is −1.0 + 7.2i for the polarisation that absorbs most. By 5 eV that cross-section has risen further, to 50. The sphere's plasmon needs ε₁ near −3.5 and a small ε₂.", "From 5.33 eV to 6.20 eV, ε₁ is negative for one polarisation and positive for another, and that is the widest of several such stretches. But to count as hyperbolic it has to be larger in size than ε₂ in both, and no such range is 0.05 eV wide. Within that stretch it comes nearest at 5.71 eV, where ε is −1.0 + 6.0i across c and 1.2 + 6.9i along c.", "The remaining notes are on the crystal's structure and ground state.", "The ground state's bands, in r²SCAN+rVV10, touch or overlap only slightly, and that functional can close a real gap.", "Spin–orbit coupling takes the ground state's density of states at the Fermi level from 0.05 to 0.10 per eV per atom."]}, "run_times": {"this_property": ["r²SCAN+rVV10 single point with independent-particle optics (9 atoms, 7×7×7 k-mesh, 147 bands, k·p interpolation between the k-points): 1.7 min on 4 vCPUs (AMD EPYC)."]}}